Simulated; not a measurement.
{"material": "amorphous Al₇₅Si₂₅ oxide", "nominal_atomic_percent": {"Al": 28.57, "O": 61.9, "Si": 9.52}, "how_its_cells_were_made": "The learned potential PET-MAD-S 1.6 cooled 6 melts of about 98 atoms (starting temperature 3600 to 4400 K) at 78 to 96 K/ps, with its pressure corrected to DFT's, to 45% of their starting temperature, and then to 300 K in a few ps. VASP, in r²SCAN+rVV10 without spin, then relaxed each glass's atoms and volume at 0 K. Springs kept the hot anions from pairing. So fast a quench leaves more disorder than a real glass has, and the composition may really crystallise or unmix.", "cell": "Number 4 of 6. One cell's values scatter about the glass's.", "atoms_in_the_cell": {"Al": 28, "O": 60, "Si": 9}, "structure": {"method": "A learned potential's quench, last relaxed in r²SCAN+rVV10 by our DFT code.", "cubic_cell_side_angstrom": 10.222, "positions_angstrom": {"Al": [[2.8, 7.76, 0.78], [8.7, 1.99, 6.31], [3.43, 8.41, 7.93], [4.07, 7.99, 4.91], [1.1, 9.0, 3.33], [4.65, 5.32, 1.57], [3.77, 3.87, 6.93], [1.77, 4.33, 2.82], [4.0, 2.14, 0.74], [1.58, 7.23, 5.94], [3.48, 0.55, 3.67], [6.61, 4.5, 6.28], [2.32, 5.71, 8.79], [6.59, 0.16, 4.92], [8.59, 8.37, 8.65], [9.56, 3.49, 1.29], [8.43, 8.91, 1.48], [8.9, 0.76, 3.25], [5.77, 7.45, 0.05], [1.27, 1.8, 2.27], [9.86, 6.37, 4.18], [5.83, 7.0, 7.58], [0.5, 6.51, 1.29], [7.63, 6.26, 1.67], [5.41, 4.36, 9.35], [1.61, 1.89, 5.2], [4.32, 5.5, 4.26], [9.59, 0.9, 9.65]], "O": [[1.92, 6.32, 0.14], [0.87, 0.73, 0.67], [5.79, 5.02, 2.93], [5.31, 0.97, 0.89], [3.21, 9.04, 3.84], [4.33, 7.09, 1.27], [9.55, 6.91, 8.74], [9.28, 9.15, 7.24], [4.53, 7.42, 8.97], [6.92, 7.83, 8.76], [4.8, 4.48, 5.61], [8.82, 9.53, 10.03], [4.41, 3.86, 0.61], [8.94, 2.5, 10.16], [5.38, 7.04, 4.17], [6.99, 6.46, 6.12], [7.4, 4.1, 4.7], [3.55, 10.16, 7.76], [3.29, 1.22, 5.38], [0.83, 0.34, 8.53], [2.09, 3.56, 6.35], [4.45, 2.41, 7.41], [8.15, 4.51, 2.09], [5.68, 0.4, 6.3], [0.78, 4.81, 8.17], [2.63, 9.07, 9.83], [6.21, 5.68, 0.38], [8.12, 6.59, 3.73], [3.62, 4.63, 8.51], [0.51, 5.58, 2.87], [6.87, 7.93, 1.39], [3.0, 6.58, 5.01], [6.47, 2.98, 9.44], [7.29, 2.97, 6.96], [8.49, 4.42, 8.46], [7.55, 0.22, 2.17], [1.66, 8.97, 6.5], [7.19, 8.8, 4.76], [0.42, 5.75, 5.76], [9.13, 7.22, 1.36], [9.76, 3.36, 6.08], [4.65, 8.01, 6.57], [8.11, 1.11, 4.83], [1.45, 0.55, 3.66], [1.55, 3.02, 3.9], [3.35, 5.05, 2.83], [6.58, 2.53, 2.66], [9.63, 9.46, 2.77], [5.37, 0.49, 3.57], [1.5, 7.97, 1.92], [3.16, 1.62, 2.25], [2.29, 6.97, 7.61], [5.93, 5.21, 7.85], [0.54, 7.83, 4.54], [2.96, 1.63, 9.69], [9.88, 5.08, 0.35], [8.7, 1.5, 8.09], [9.64, 2.13, 2.53], [1.2, 3.42, 1.42], [0.3, 1.0, 6.08]], "Si": [[9.61, 5.36, 9.01], [0.67, 4.33, 6.55], [6.95, 7.24, 4.7], [6.15, 1.04, 2.2], [0.46, 9.89, 7.02], [4.28, 0.97, 6.79], [7.02, 3.97, 3.18], [7.85, 2.88, 8.65], [2.02, 0.37, 9.72]]}}, "density": {"method": "The volume that VASP's r²SCAN+rVV10 gave after the learned potential's quench.", "known_error": "It was 4% from the measured density (root mean square) in 45 oxide glasses and dense films.", "g_per_cm3": 3.06}, "thermal_conductivity": {"method": "Calculated by the harmonic theory of Allen and Feldman, in r²SCAN+rVV10 without spin, by our plane-wave PAW DFT code. That relaxed the cell's atoms again at its volume, to 0.003 eV/Å, and found its force constants by perturbation theory, at 500 eV and Γ. They were interpolated to 4×4×4 wavevectors, with the long-ranged forces of the Born charges. A mode's diffusivity sums its couplings to the others by the heat flux, and we gave that sum's delta function a Gaussian's standard deviation of 1.6 meV, which is four spacings of the lower half of the modes. The modes have Bose–Einstein statistics, and the structure is frozen at every temperature. Anharmonicity, the long free paths of sound waves, any electrons' heat and a film's interfaces are left out.", "known_error": "It usually reads low, and it failed its check on films. For about 55 bulk oxide glasses at room temperature, it gave a median 0.8 of the measured value, and 0.65 to 1.1 for eight in ten. About a quarter of those were measured as diffusivities, which we multiplied by our own heat capacities. For 19 oxide and nitride films the median was 0.8 too, but that range was 0.5 to 1.6, and it predicted the changes between one laboratory's films no better than assuming none. In–Zn and In–Ga–Zn oxides read 0.45 to 0.75, and no oxide of Hf or Zr could be checked. Other temperatures are nearly unchecked, and the cold values can be much lower still, as Si₃N₄'s was at 100 K.", "cautions": ["Some of these results are doubtful; see the notes after them."], "at_300_k_w_per_m_k": 1.36, "along_x_y_and_z_at_300_k_w_per_m_k": [1.31, 1.39, 1.38], "by_temperature_w_per_m_k": {"100 K": 0.517, "150 K": 0.821, "200 K": 1.06, "250 K": 1.23, "300 K": 1.36, "400 K": 1.53, "500 K": 1.62, "600 K": 1.68}, "notes_on_the_results": {"cautions": ["In this cell, halving or doubling the Gaussian changes the value at 100 K by 13%."]}}, "dielectric_response": {"method": "Perturbation theory in r²SCAN+rVV10 by our DFT code, on a shifted 2×2×2 mesh, with the ions' part from the harmonic modes at Γ. One soft mode can dominate that part in a cell.", "known_error": "These weren't themselves checked against measurements. In 356 oxide cells both constants were a median 2% above those of a method in VASP, whose static constant erred by about 25% against measured oxides. That one was 1.6 to 1.8 times too high for five of nine films with much La or Zr, and only 0.4 to 0.6 of the four highest measured constants, those of Nb₂O₅, SrTa₂O₆, LaLuO₃ and a bismuth borate.", "electronic_dielectric_constant": 2.72, "static_dielectric_constant": 7.77, "mean_born_charges_e": {"Al": 2.8, "O": -1.79, "Si": 3.22}}, "run_times": ["r²SCAN+rVV10 relaxation, perturbation theory with a field and Allen–Feldman sums in our DFT code (97 atoms): 306 s on 16 vCPUs (AMD EPYC)."]}